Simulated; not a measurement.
{"material": "amorphous Ge₃₀Ga₇Te₆₃", "family": "selector and phase-change alloys", "design": {"base": "Te", "second": "Ge", "second_percent": 30, "third": "Ga", "third_percent": 7, "fourth": null, "fourth_percent": 0}, "nominal_atomic_percent": {"Ga": 7.0, "Ge": 30.0, "Te": 63.0}, "method": "One cell of this glass, which learned potentials quenched from the melt and DFT then relaxed. One cell's values scatter about the glass's. The melts were cooled under a load, which was chosen to bring six trial glasses near their measured densities. So fast a quench leaves more disorder than a real glass has, and the composition may really crystallise or unmix. The cells were relaxed in r²SCAN+rVV10 at one k-point, without spin, first by VASP and then more tightly by our DFT code, which moved this cell's atoms by up to 0.03 Å. The density, the neighbours, the spectrum and HSE06's levels are our DFT code's, of the cells as it left them. The moduli, the formation energy and any dielectric constant are VASP's, of the cells as VASP had left them. A cell counts as relaxed if no force is over 0.15 eV/Å. A learned potential proposes how the ions follow a strain or a field, and directions in which it slides are pinned. That can leave one cell's modulus a fifth too high. The moduli are Voigt's averages, an upper bound. Neighbours are counted within 0.4 Å of the sum of their covalent radii but not across four-membered rings, and their means are over the atoms. The mean bond length averages each kind of bond's median. The formation energy is from the elements' crystals and molecules, whose runs had their own cutoff and k-meshes, with no correction. The electrons' responses are plain r²SCAN's. The spectrum is our DFT code's, of independent electrons on a 2×2×2 mesh, with the empty bands raised by HSE06's shift. Tauc's line is fitted where α is 100,000 to 400,000 per cm. The index is at 1550 nm, from that spectrum alone. The index leaves out the defects' absorption, below the Tauc gap or under 0.25 eV in r²SCAN. A nearly gapless cell's index can be a fifth from the others'. In plain r²SCAN this cell's gap is 0.30 eV at Γ, but 0.14 eV on the spectrum's mesh, so a gap at Γ overstates its band gap.", "check_against_measurements": {"summary": "Against measurements on chalcogenide films and glasses, this method's mean error, and its root-mean-square error in a change, were: density 3% low and 4% (32 cases, and 1 with no value); Young's modulus 14% low and 20% (32 cases); index 7% high and 11% (18 cases); dielectric constant κ 4% high and 24% (8 cases, and 2 with no value); Tauc gap 22% low and 29% (27 cases). Over amorphous materials of all sorts, they were 1% high and 2% for 50 bond lengths, and 1% high and 13% for 53 coordination numbers. Between like materials the Tauc gap did no better than predicting no change. There were too few cases to judge dielectric constant κ. No formation energy or thermal conductivity was compared. The check didn't have our DFT code's relaxation, spectra and levels, so the errors with those are untested.", "properties": {"density": {"bar": "met", "least_change_taken_as_resolved": "10%"}, "Young's modulus": {"bar": "missed, with an error in a change of 20%, against a bar of 13% and 44% for predicting no change", "least_change_taken_as_resolved": "22%"}, "refractive index": {"bar": "missed, with an error in a change of 11%, against a bar of 3.5% and 22% for predicting no change", "least_change_taken_as_resolved": "13%"}, "mean bond length": {"bar": "missed, with an error in a change of 2.7% among films, against a bar of 2% and 22% for predicting no change", "least_change_taken_as_resolved": "4%"}, "mean coordination number": {"bar": "missed, with an error in a change of 13% (15% among films), against a bar of 10% and 69% for predicting no change", "least_change_taken_as_resolved": "17%"}}, "failed": {"Tauc gap, between like materials": "an error in a change of 29%, against a bar of 9% and 24% for predicting no change"}}, "atoms_in_the_cell": {"Ga": 8, "Ge": 30, "Te": 64}, "density_g_per_cm3": 5.346, "youngs_modulus_gpa": null, "mean_coordination": 2.863, "mean_bond_length_angstrom": 2.633, "formation_energy_ev_per_atom": -0.026, "refractive_index": 3.684, "tauc_gap_ev": 0.638, "bulk_modulus_gpa": null, "shear_modulus_gpa": null, "hse06_gap_between_levels_at_gamma_ev": 0.472, "failures": ["It gave no response to a field. As VASP had left it, its gap in r²SCAN is under 0.25 eV, which is too narrow for a finite field."], "structure_from_the_learned_potential": {"cubic_cell_side_angstrom": 15.007, "positions_angstrom": {"Ga": [[6.87, 1.064, 4.142], [12.326, 5.485, 6.935], [12.447, 0.432, 0.766], [12.084, 11.419, 0.673], [9.818, 13.687, 8.368], [10.269, 4.591, 13.034], [7.643, 14.468, 10.786], [6.941, 3.391, 11.732]], "Ge": [[7.521, 6.456, 2.583], [3.221, 9.303, 14.507], [5.704, 11.778, 12.467], [0.185, 2.155, 6.898], [13.658, 4.052, 0.369], [8.114, 10.312, 9.646], [6.302, 7.215, 9.383], [11.86, 7.767, 14.444], [9.588, 9.365, 3.037], [9.302, 13.489, 2.468], [13.054, 13.832, 6.753], [6.395, 6.735, 13.939], [7.911, 5.822, 6.113], [3.552, 3.211, 6.035], [0.595, 6.053, 5.302], [8.636, 3.433, 5.73], [2.303, 5.593, 13.987], [13.809, 2.971, 13.125], [4.266, 1.136, 13.139], [2.804, 3.028, 13.967], [4.335, 7.659, 7.93], [1.331, 13.287, 6.006], [3.614, 0.367, 1.696], [10.404, 12.705, 4.523], [3.479, 10.935, 6.04], [0.956, 12.908, 0.424], [11.084, 9.786, 6.517], [4.369, 7.634, 5.406], [14.512, 9.893, 13.347], [0.673, 6.358, 7.718]], "Te": [[5.723, 0.236, 0.125], [6.846, 13.587, 3.275], [14.437, 8.508, 8.487], [4.017, 12.907, 10.793], [10.374, 10.53, 10.911], [7.146, 8.885, 1.925], [4.091, 7.118, 0.646], [13.153, 6.464, 4.632], [1.1, 3.295, 11.936], [1.205, 10.802, 11.656], [12.744, 11.749, 13.174], [7.319, 12.71, 8.664], [0.082, 14.483, 10.061], [11.283, 5.374, 0.405], [9.023, 6.554, 11.776], [13.523, 13.254, 1.918], [2.537, 14.208, 12.731], [1.176, 3.597, 4.667], [9.574, 8.697, 13.612], [4.458, 2.048, 3.557], [14.282, 4.354, 8.443], [2.57, 1.525, 7.864], [3.061, 9.839, 8.402], [2.719, 8.562, 12.049], [5.275, 9.869, 4.494], [1.069, 10.903, 4.974], [11.947, 7.331, 8.801], [8.133, 8.38, 7.808], [7.281, 4.787, 0.637], [8.766, 10.913, 5.404], [5.733, 5.581, 4.461], [9.707, 6.465, 3.963], [9.46, 11.408, 0.956], [0.367, 12.394, 8.273], [1.493, 1.231, 0.459], [7.05, 1.534, 6.733], [4.708, 11.412, 14.837], [14.811, 0.055, 4.926], [9.806, 0.317, 0.758], [13.228, 0.469, 13.286], [2.902, 5.643, 8.725], [10.487, 14.811, 6.033], [6.359, 9.489, 11.389], [13.2, 0.906, 8.653], [7.792, 13.196, 13.013], [13.688, 7.541, 12.623], [8.856, 2.551, 3.291], [8.71, 2.562, 13.43], [2.153, 7.652, 4.007], [8.55, 4.085, 9.791], [12.321, 4.298, 11.489], [9.954, 0.466, 10.213], [6.306, 4.733, 8.345], [12.607, 11.349, 4.775], [5.049, 5.106, 12.216], [10.942, 3.303, 6.999], [13.063, 2.452, 2.3], [2.68, 13.101, 2.534], [12.598, 8.995, 1.602], [0.58, 5.578, 1.094], [0.892, 9.939, 0.649], [11.513, 11.633, 8.563], [5.6, 1.286, 10.817], [3.883, 13.506, 6.327]]}}, "structure_relaxed_by_dft": {"cubic_cell_side_angstrom": 15.017, "positions_angstrom": {"Ga": [[6.801, 1.033, 4.145], [12.216, 5.501, 6.918], [12.431, 0.392, 0.844], [12.096, 11.358, 0.632], [9.909, 13.687, 8.404], [10.229, 4.521, 12.983], [7.727, 14.441, 10.827], [6.867, 3.342, 11.774]], "Ge": [[7.459, 6.449, 2.612], [3.265, 9.294, 14.515], [5.764, 11.666, 12.362], [0.27, 2.278, 6.896], [13.581, 4.028, 0.437], [8.261, 10.243, 9.577], [6.247, 7.342, 9.064], [11.83, 7.685, 14.407], [9.605, 9.399, 3.06], [9.317, 13.463, 2.505], [13.185, 13.836, 6.814], [6.268, 6.696, 14.038], [7.845, 5.834, 6.135], [3.641, 3.158, 5.919], [0.573, 6.144, 5.342], [8.531, 3.413, 5.789], [2.131, 5.613, 14.25], [13.824, 2.951, 13.196], [4.225, 1.068, 13.13], [2.885, 3.054, 13.995], [4.25, 7.909, 7.784], [1.522, 13.53, 6.295], [3.514, 0.215, 1.639], [10.515, 12.669, 4.514], [3.659, 11.142, 5.998], [0.86, 12.864, 0.349], [11.111, 9.797, 6.522], [4.286, 7.8, 5.279], [14.587, 9.727, 13.286], [0.56, 6.539, 7.745]], "Te": [[5.656, 0.145, 0.11], [6.867, 13.531, 3.394], [14.101, 8.648, 8.203], [4.099, 12.908, 10.744], [10.491, 10.436, 10.944], [7.213, 8.885, 1.862], [4.042, 7.099, 0.734], [13.133, 6.345, 4.602], [1.107, 3.3, 11.993], [1.237, 10.46, 11.471], [12.862, 11.64, 13.141], [7.428, 12.685, 8.702], [0.305, 0.086, 10.19], [11.183, 5.32, 0.372], [9.022, 6.469, 11.646], [13.478, 13.193, 1.946], [2.527, 14.11, 12.661], [1.201, 3.664, 4.703], [9.572, 8.622, 13.53], [4.379, 1.972, 3.443], [14.266, 4.44, 8.408], [2.596, 1.673, 7.926], [3.718, 10.311, 8.487], [2.85, 8.357, 12.107], [5.236, 9.978, 4.26], [1.1, 11.096, 5.424], [11.81, 7.253, 8.846], [8.173, 8.326, 7.589], [7.251, 4.763, 0.686], [8.773, 10.94, 5.407], [5.657, 5.672, 4.528], [9.613, 6.447, 4.045], [9.457, 11.4, 0.934], [0.618, 12.821, 8.644], [1.431, 1.133, 0.413], [6.946, 1.527, 6.738], [4.848, 11.363, 14.754], [14.91, 0.119, 5.006], [9.763, 0.357, 0.853], [13.206, 0.458, 13.379], [2.791, 6.054, 8.903], [10.628, 14.788, 6.051], [6.468, 9.29, 11.264], [13.258, 1.039, 8.524], [7.868, 13.031, 12.99], [13.709, 7.353, 12.647], [8.791, 2.542, 3.334], [8.686, 2.485, 13.396], [2.033, 7.786, 3.969], [8.376, 4.021, 9.737], [12.341, 4.225, 11.502], [10.023, 0.465, 10.245], [6.051, 4.769, 8.442], [12.621, 11.184, 4.695], [4.943, 5.003, 12.345], [10.847, 3.308, 7.016], [13.003, 2.431, 2.385], [2.639, 12.918, 2.422], [12.585, 8.918, 1.549], [0.438, 5.57, 1.32], [0.901, 9.904, 0.601], [11.637, 11.662, 8.614], [5.622, 1.183, 10.853], [4.1, 13.717, 6.104]]}}, "structure_as_vasp_had_left_it": {"cubic_cell_side_angstrom": 15.03, "positions_angstrom": {"Ga": [[6.807, 1.032, 4.146], [12.228, 5.511, 6.921], [12.439, 0.4, 0.845], [12.103, 11.372, 0.631], [9.914, 13.691, 8.416], [10.237, 4.528, 12.991], [7.734, 14.45, 10.835], [6.876, 3.347, 11.782]], "Ge": [[7.465, 6.451, 2.614], [3.265, 9.308, 14.527], [5.77, 11.682, 12.378], [0.268, 2.276, 6.898], [13.59, 4.039, 0.436], [8.275, 10.243, 9.601], [6.255, 7.346, 9.086], [11.837, 7.696, 14.416], [9.623, 9.393, 3.063], [9.326, 13.469, 2.509], [13.194, 13.835, 6.824], [6.277, 6.705, 14.047], [7.851, 5.84, 6.148], [3.645, 3.162, 5.929], [0.573, 6.149, 5.348], [8.539, 3.415, 5.786], [2.134, 5.625, 14.254], [13.832, 2.959, 13.207], [4.228, 1.067, 13.142], [2.885, 3.055, 14.01], [4.259, 7.918, 7.796], [1.524, 13.535, 6.299], [3.517, 0.214, 1.641], [10.526, 12.672, 4.519], [3.669, 11.148, 6.002], [0.858, 12.881, 0.345], [11.138, 9.799, 6.536], [4.292, 7.809, 5.285], [14.598, 9.738, 13.296], [0.559, 6.546, 7.753]], "Te": [[5.663, 0.142, 0.11], [6.873, 13.538, 3.401], [14.109, 8.659, 8.209], [4.103, 12.922, 10.752], [10.506, 10.438, 10.978], [7.224, 8.89, 1.859], [4.046, 7.111, 0.735], [13.144, 6.361, 4.603], [1.105, 3.306, 12.003], [1.234, 10.468, 11.473], [12.875, 11.657, 13.151], [7.431, 12.684, 8.716], [0.305, 0.094, 10.195], [11.186, 5.33, 0.372], [9.027, 6.472, 11.642], [13.485, 13.209, 1.949], [2.525, 14.123, 12.673], [1.203, 3.667, 4.703], [9.576, 8.636, 13.533], [4.383, 1.973, 3.444], [14.276, 4.445, 8.416], [2.598, 1.676, 7.939], [3.722, 10.324, 8.498], [2.847, 8.36, 12.119], [5.247, 9.985, 4.257], [1.105, 11.095, 5.432], [11.814, 7.261, 8.855], [8.184, 8.332, 7.604], [7.255, 4.763, 0.684], [8.788, 10.937, 5.417], [5.66, 5.674, 4.534], [9.627, 6.45, 4.042], [9.461, 11.408, 0.93], [0.618, 12.834, 8.654], [1.431, 1.135, 0.415], [6.954, 1.526, 6.741], [4.85, 11.381, 14.774], [14.924, 0.113, 5.009], [9.766, 0.359, 0.858], [13.209, 0.464, 13.388], [2.793, 6.059, 8.912], [10.629, 14.794, 6.06], [6.467, 9.301, 11.286], [13.264, 1.041, 8.533], [7.878, 13.047, 13.005], [13.715, 7.361, 12.651], [8.798, 2.542, 3.327], [8.698, 2.487, 13.405], [2.036, 7.793, 3.972], [8.394, 4.024, 9.743], [12.352, 4.236, 11.508], [10.031, 0.463, 10.254], [6.06, 4.769, 8.445], [12.645, 11.198, 4.702], [4.948, 5.007, 12.353], [10.863, 3.31, 7.007], [13.01, 2.442, 2.389], [2.639, 12.929, 2.426], [12.597, 8.928, 1.549], [0.435, 5.586, 1.316], [0.899, 9.916, 0.603], [11.651, 11.671, 8.632], [5.628, 1.185, 10.861], [4.105, 13.728, 6.111]]}}, "notes_on_the_results": {"why_null": "Values of youngs_modulus_gpa, bulk_modulus_gpa and shear_modulus_gpa that aren't known to be sound are left out."}, "run_times": ["melt and quench on a learned NEP in LAMMPS, and an anneal on PET-MAD-S 1.6, 6 runs (98 to 102 atoms): 800 to 1,573 s each on 4 vCPUs (AMD EPYC, Intel Xeon).", "r²SCAN+rVV10 relaxation in our DFT code, 6 runs (98 to 102 atoms): 60 to 243 s each on 8 vCPUs (AMD EPYC).", "r²SCAN optical spectrum and HSE06 levels in our DFT code, 6 runs (98 to 102 atoms): 121 to 181 s each on 16 vCPUs (AMD EPYC)."]}